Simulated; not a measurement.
{"formula": "C8H24FeN2Se10Sn4", "space_group": "I-4", "property": "orbital make-up of the electronic states", "method": {"name": "r²SCAN+rVV10, with Löwdin's projections of the states", "program": "our DFT code", "known_error": "In our tests on 61 crystals, our DFT code and VASP agreed within 0.05 eV on a centre and 1 point on a share nine times in ten, but another choice of orbitals often changes a share by 10 to 60% of itself, and typically moves a centre by 0.1 eV, or by 0.3 for an early metal's d and 0.7 for a metal's p."}, "notes": ["Our DFT code projects the states on free atoms' orbitals, made orthogonal by Löwdin's method, and our own script averages over energy, so counts and shares are approximate.", "A shell's centre is the mean energy of the middle 80% of its filled states, over all its element's atoms, and its marks are the means around their 10% and 90% points. Its count includes its share of the bonds, so a formally empty shell has one too.", "What a shell has below the lowest energy that is counted, as in the 2s bands of N, O and F, is left out, so its count can be short.", "Energies are from the valence-band top, and states are counted down to −12 eV, or −17 for Sn 5s. A shell may have gaps between its marks, so its centre is a mean and needn't be a level. Weight in a distant band can pull a mark far out, and the centre too.", "The shares of the highest filled and the lowest empty state are means over any states that are degenerate with them. Those within 0.3 eV can differ, since a flatter band nearby can outweigh that state.", "The rest of the states lies in shells that aren't named, such as most elements' outer s, or in no orbital, as between the atoms. Most metals' empty p shells aren't projected on, so their neighbours' counts and shares take in part of that weight.", "These states are calculated without spin–orbit coupling, which would split Se 4p and Sn 5p.", "The remaining notes are on the crystal's structure and ground state.", "Without a U, the gap in r²SCAN+rVV10 of a compound with moments on an open d shell can be several times too narrow.", "r²SCAN+rVV10 can choose the wrong magnetic order, or give one to a crystal that really has none."], "caution": "The crystal's structure or ground state is in some doubt; see the notes after the results.", "values": {"filled_shells": {"N 2p": {"electrons_per_atom": 2.3, "centre_eV": -8.32, "lower_mark_eV": -9.8, "upper_mark_eV": -6.2}, "H 1s": {"electrons_per_atom": 0.6, "centre_eV": -7.09, "lower_mark_eV": -9.7, "upper_mark_eV": -6.2}, "Fe 3d": {"electrons_per_atom": 6.3, "centre_eV": -3.18, "lower_mark_eV": -4.6, "upper_mark_eV": -0.4}, "Sn 5s": {"electrons_per_atom": 1.3, "centre_eV": -8.95, "lower_mark_eV": -14.3, "upper_mark_eV": -6.3}, "Sn 5p": {"electrons_per_atom": 1.6, "centre_eV": -4.08, "lower_mark_eV": -5.1, "upper_mark_eV": -2.7}, "C 2p": {"electrons_per_atom": 3.0, "centre_eV": -7.26, "lower_mark_eV": -9.7, "upper_mark_eV": -6.2}, "Se 4p": {"electrons_per_atom": 4.6, "centre_eV": -2.9, "lower_mark_eV": -5.6, "upper_mark_eV": -1.6}}, "shares_within_0.3_eV_of_the_valence_band_top_percent": {"Fe 3d": 76, "Se 4p": 10, "Sn 5s": 5, "Sn 5p": 3, "the rest": 4}, "shares_within_0.3_eV_of_the_conduction_band_bottom_percent": {"Se 4p": 39, "Fe 3d": 27, "Sn 5s": 23, "Sn 5p": 2, "H 1s": 1, "the rest": 7}, "shares_of_the_highest_filled_state_percent": {"Fe 3d": 77, "Se 4p": 12, "Sn 5s": 4, "Sn 5p": 3, "the rest": 4}, "shares_of_the_lowest_empty_state_percent": {"Se 4p": 45, "Sn 5s": 28, "Fe 3d": 11, "H 1s": 3, "C 2p": 1, "the rest": 12}, "other_spins_edge_below_the_valence_band_top_eV": 0.64, "other_spins_edge_above_the_conduction_band_bottom_eV": 0.02, "top_and_bottom_have_opposite_spins": false}, "structure": {"cell": {"a": 9.816, "c": 15.344}, "sites": [["N", "2a", 0, 0, 0], ["N", "2c", 0, 0.5, 0.25], ["H", "8g", 0.0226, 0.15, 0.0963], ["H", "8g", 0.0557, 0.3624, 0.1519], ["H", "8g", 0.0527, 0.7066, 0.2354], ["H", "8g", 0.0649, 0.1384, 0.9029], ["H", "8g", 0.0944, 0.378, 0.3454], ["H", "8g", 0.1021, 0.8118, 0.0143], ["Fe", "2b", 0, 0, 0.5], ["Sn", "8g", 0.0793, 0.3097, 0.6563], ["C", "8g", 0.0324, 0.6194, 0.1934], ["C", "8g", 0.0593, 0.8906, 0.0562], ["Se", "4f", 0, 0.5, 0.5538], ["Se", "8g", 0.1153, 0.7811, 0.7489], ["Se", "8g", 0.118, 0.8165, 0.4266]], "relaxed_in": "r²SCAN+rVV10", "starting_structure": "a measured one from the Crystallography Open Database"}, "ground_state": {"method": "r²SCAN+rVV10", "program": "our DFT code", "energy_above_hull_meV_per_atom": 79, "magnetic_order": "ferromagnetic", "kind_of_order_is_decided_in_this_method": false}, "notes_on_the_results": {"notes": ["The remaining notes are on the crystal's structure and ground state.", "The magnetic order is undecided, since the lowest states are too close to rank with confidence. The spins lie 9.8 Å or more apart and hardly couple, so they would be paramagnetic at all but the lowest temperatures."]}, "run_times": {"this_property": ["Our DFT code, r²SCAN+rVV10 single point with density of states (49 atoms, 4×4×4 k-mesh, 8×8×8 k-mesh for the density of states, spin-polarised): 10 min on 16 vCPUs (AMD EPYC)."]}}